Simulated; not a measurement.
{"reaction": "[WOF₃(H₂O)₂] + H⁺ + e⁻ ⇌ [WF₃(OH)(H₂O)₂]", "what": "Reduction of W(V) with 3 × fluoride, at a net charge of 0, to W(IV), with a proton for each electron", "ligand": {"name": "fluoride", "as_a_neutral_molecule": "HF", "SMILES_without_its_movable_protons,_and_with_its_donors_numbered": "[F-:1]"}, "about": "An equilibrium in water at 25 °C and infinite dilution, of the sort that decides what wet etches, cleans and polishes dissolve and keep in solution. A complex here has one central atom, and is given in its lowest form found, with whatever number of bound waters that has. Ions and ligands are crossed to fill series, so many of these species would really precipitate, polymerise or react further, or form too slowly to be seen, and none of that is considered.", "series": ["Reduction of M(V) with 3 × fluoride, at a net charge of 0, to M(IV), with a proton for each electron", "Reduction of W(V) with 3 × L, at a net charge of 0, to W(IV), with a proton for each electron", "Reduction of W(V) with n × fluoride, at a net charge of 0, to W(IV), with a proton for each electron", "Reduction of W(V) with 3 × fluoride, at a net charge of q, to W(IV), with a proton for each electron"], "method": {"solvent": "There are two models of the water, both inside a continuum. The fuller one gives each solute 12 explicit outer waters, beyond any that are bound to its centre. The other has no outer waters. The continuum has no hydrogen bonds, and hydrates small or highly charged ions too weakly, so without outer waters a reaction that neutralises charge is often too favourable by many powers of ten.", "structures": "The learned potential OrbMol-v2, with a cheap continuum and corrections from DFT, searched the number of bound waters, the donors, the protons' places, the shape and the conformation. The lowest forms were then relaxed in B3LYP-D4 by PySCF, in C-PCM water with SMD's radii, with def2-SVP on H to F, def2-TZVP on heavier atoms (less the main groups' f functions), and diffuse functions on N, chalcogens and halogens. They were ranked by their free energy in ωB97M-V, the main method, less 8 kJ/mol for each bound water, which is our estimate of its gain from outer waters. The lowest was given outer waters, as were any close second and any likely form with one or two more bound waters, which may last only among outer ones. The lowest of those was then taken, by that method and the potential's vibrations, or by DFT's own where those were in doubt. It's used in every method. The model with no outer waters uses the form from which that cluster was begun, which needn't be its own lowest. Except under its clusters, a species is described below as it is with no outer waters.", "outer_waters": "The learned potential searched about 250 arrangements of the outer waters on that form, and B3LYP-D4 relaxed the whole of the likeliest cluster in which the solute keeps its protons and ligands. Its vibrations are from one-sided differences of DFT's forces, less the potential's estimate of their anharmonic error. A solute X has the chemical potential of X(H₂O)₁₂, less that of (H₂O)₁₂ at a twelfth of the liquid's concentration. One minimum so stands for the liquid's many arrangements. Bound waters may come off as it relaxes, which leaves more than 12 outer ones, and those further ones are subtracted at water's own chemical potential. The solute's conformation isn't searched again among the waters, so it may keep an inner hydrogen bond that they would really open. A free ligand, or an ion with only water's ligands, usually has the mean of two or three independent searches. Any CCSD(T) value with outer waters is ωB97M-V's, plus what CCSD(T) changes in the reaction without them, in which each proton is for this counted as H₃O⁺ less H₂O. There is none if a species has another form among the waters.", "free_energies": "All methods share the terms for nuclear motion: a rigid rotor with B3LYP-D4's unscaled harmonic vibrations, from differences of its forces, with Grimme's free-rotor entropy for modes under about 100 cm⁻¹. Small imaginary wavenumbers, which waters' nearly free turns often give, count as real. The terms include the spin's multiplicity and the symmetry number, which for a complex and its clusters is that of its donors on the nearest ideal polyhedron, halved if it's chiral and its ligand isn't. A linear complex has the whole molecule's, if that is larger. Other forms, conformers and orbital degeneracy aren't counted. Solutes are at 1 mol/L, and water is the pure liquid.", "stand_ins": "So it searched again, with a closed-shell element standing in for the centre, for the outer waters of [WOF₃(H₂O)₂], and for the outer waters of [WF₃(OH)(H₂O)₂]. DFT relaxed both results with the real element, and the second was taken if it was clearly lower or a new form.", "energies": "Final energies are single points by PySCF, in the def2-TZVPD basis with density fitting, in SMD's continuum of water at 25 °C, with SMD18's radii for Br and I and at least 2 Å for each metal. Elements past Kr have def2's scalar-relativistic core potentials, and there is no other relativity, no spin–orbit coupling and no counterpoise correction. The second continuum is C-PCM, with 1.2 times the van der Waals radii (1.32 Å for H, and at least 2.4 Å for metals) and no surface tensions. The values in a vacuum are on the same structures. There most ions with two or more negative charges don't bind their last electrons, which only the basis holds in. Open shells are unrestricted. Several fillings of the centre's open shell were tried where its levels lie close.", "water": "With outer waters, a water molecule's chemical potential is the step from (H₂O)₁₂ to (H₂O)₁₃, by the means of about 16 searches of each. Without them, it's that of one molecule in the continuum, at 55.34 mol/L.", "electrons": "The electron is at the standard hydrogen electrode, with H₂ gas at 1 bar calculated in the same method.", "properties": "Charges, spins and Wiberg's bond orders are of ωB97M-V's orbitals in SMD, in intrinsic atomic orbitals that are built on the free atoms' Hartree–Fock orbitals. The frontier levels are that calculation's too, where the lowest empty one is often a diffuse state, and the dipole is about the centre of mass.", "tests": "Of 464 species that were searched again with twice the starts, 13 came out over 14 kJ/mol lower with outer waters, which is 2.5 powers of ten in a constant, and 13 as much higher. The largest fall was 25 kJ/mol. Of 925 searches of outer waters on ions that had several, 1 ended over 25 kJ/mol above their middle one, or the lower of two. Such a stray is left out, but wouldn't be noticed in a complex with a ligand, which nearly always has only one. In 189 reactions with no outer waters, ωB97M-V/def2-QZVPPD was 2.9 kJ/mol from the main method on average (4.2% of their free energies' mean size). In 189 reactions with no outer waters, ωB97M-V by Psi4 was 0.9 kJ/mol from the main method on average (1.3% of their free energies' mean size).", "runs": "The runs below include those on rival forms, whose warnings needn't apply to the forms that are used."}, "results": [{"model": "with 12 outer waters", "equation": "[WOF₃(H₂O)₂] + H⁺ + e⁻ ⇌ [WF₃(OH)(H₂O)₂]", "known_error": "Against 76 potentials that were measured, or follow from measured constants, ωB97M-V's values with 12 outer waters were 0.20 V off on average (34% of their mean size), with a mean error of +0.12. The other methods' average misses were: PBE0-D3(BJ) 0.19, r²SCAN-D4 0.31, CCSD(T) 0.08 (on 12). Between like-charged cases that differ only in the ion or the ligand, the 104 changes were off by 35% of their measured mean size, and 96% of the 83 of 0.2 V or more had the right sign. Within one oxidation state, the 46 changes were off by 14% of their measured mean size, and 100% of the 35 of 0.2 V or more had the right sign. The check of ωB97M-V, whose marks were 0.3 V, 50% and 85%, was passed. For the 4 with this case's charges, the mean error was +0.08. Too few have this ion or this ligand to give an error for those.", "scatter": "Independent searches of one solute's outer waters scatter by about 6 kJ/mol, which here is a standard deviation of about 0.08 in the value.", "standard potential against the hydrogen electrode, in V": {"ωB97M-V": -0.78, "PBE0-D3(BJ)": -0.78, "r²SCAN-D4": -1.01}, "agreement": "The 3 methods agree in sign, and span 0.23, or 29% of ωB97M-V's value. They share the structures and the model of the water, whose errors aren't in that spread."}, {"model": "with no outer waters", "equation": "[WOF₃(H₂O)₂] + H⁺ + e⁻ ⇌ [WF₃(OH)(H₂O)₂]", "known_error": "Against 76 potentials that were measured, or follow from measured constants, ωB97M-V's values with no outer waters were 0.47 V off on average (83% of their mean size), with a mean error of +0.43. The other methods' average misses were: PBE0-D3(BJ) 0.36, r²SCAN-D4 0.27, LC-ωPBE-D3(BJ) 0.44, CCSD(T) 0.29 (on 12). Between like-charged cases that differ only in the ion or the ligand, the 104 changes were off by 29% of their measured mean size, and 99% of the 83 of 0.2 V or more had the right sign. Within one oxidation state, the 46 changes were off by 18% of their measured mean size, and 100% of the 35 of 0.2 V or more had the right sign. The check of ωB97M-V, whose marks were 0.3 V, 50% and 85%, was missed. For the 4 with this case's charges, the mean error was +0.25. Too few have this ion or this ligand to give an error for those.", "standard potential against the hydrogen electrode, in V": {"ωB97M-V": -0.75, "PBE0-D3(BJ)": -0.81, "r²SCAN-D4": -1.03, "LC-ωPBE-D3(BJ)": -0.69}, "agreement": "The 4 methods agree in sign, and span 0.34, or 45% of ωB97M-V's value. They share the structures and the model of the water, whose errors aren't in that spread.", "in_another_continuum": {"ωB97M-V in C-PCM": -0.74}}], "change_per_unit_of_pH_V": -0.059, "free_energy's_parts_kJ_per_mol, with H₂ as the reductant": {"ωB97M-V energy in a vacuum": 57.5, "ωB97M-V SMD solvation": -10.6, "B3LYP-D4 nuclear motion, with spin and symmetry": 25.3, "total with no outer waters": 72.3, "ωB97M-V change to the model with outer waters": 3.1, "total with 12 outer waters": 75.4}, "species": [{"species": "[WOF₃(H₂O)₂]", "spin": "doublet", "spins_tried": ["doublet"], "ωB97M-V_⟨S²⟩": 0.754, "coordination_number": 6, "shape": "distorted octahedral", "opposite_each_other": ["F and F", "F and H₂O", "H₂O and O"], "bonds_to_the_centre": [{"donor": "F", "B3LYP-D4_lengths_Å": [1.937, 1.952, 1.953], "ωB97M-V_bond_orders": [0.62, 0.59, 0.59]}, {"donor": "O", "B3LYP-D4_lengths_Å": [1.706], "ωB97M-V_bond_orders": [1.87]}, {"donor": "H₂O", "B3LYP-D4_lengths_Å": [2.134, 2.335], "ωB97M-V_bond_orders": [0.37, 0.21]}], "ωB97M-V_charges_e": {"W": 2.03, "F, on average": -0.59, "O": -0.63, "H₂O, on average": 0.19}, "ωB97M-V_spin_on_the_centre": 0.93, "most_positive_proton": {"on": "O", "ωB97M-V_charge_e": 0.456, "B3LYP-D4_bond_length_Å": 0.974}, "ωB97M-V_levels_eV": {"highest filled": -8.134, "lowest empty": 0.639}, "ωB97M-V_dipole_D": 14.01, "ωB97M-V_SMD_solvation_energy_kJ_per_mol": -163.2, "B3LYP-D4_zero_point_energy_kJ_per_mol": 152.8, "symmetry_number": 1, "searched": {"relaxations by the learned potential": 176, "constitutions ranked by DFT": 8, "forms that DFT began to relax": 10}, "other_forms": [{"form": "[WOF₃(H₂O)]", "spin": "doublet", "shape": "square pyramidal", "donors": {"F": 3, "H₂O": 1, "O": 1}, "free_energy_above_it_with_no_outer_waters_kJ_per_mol": {"ωB97M-V": 18.7, "PBE0-D3(BJ)": 12.9, "r²SCAN-D4": 18.8, "LC-ωPBE-D3(BJ)": 15.6}}], "B3LYP-D4_harmonic_wavenumbers_cm⁻¹": "94 122 128 143 149 173 181 202 214 241 253 275 343 363 447 540 548 581 587 750 992 1582 1606 3702 3745 3772 3819", "B3LYP-D4_atoms_Å": "W 0.000 0.000 0.000; F -0.719 -1.803 -0.204; F 0.378 1.824 -0.587; F -1.785 0.588 0.470; O 0.761 -0.064 1.526; O -0.876 0.049 -2.163; O 1.717 -0.640 -1.094; H -0.951 -0.786 -2.655; H -0.515 0.699 -2.789; H 1.736 -1.520 -1.511; H 2.173 -0.022 -1.694", "its_clusters_with_outer_waters": [{"hydrogen_bonds_given_to_the_outer_waters": 4, "hydrogen_bonds_taken_from_them": 4, "ωB97M-V_charge_on_them_e": 0.26, "B3LYP-D4_bonds_to_the_centre_Å": {"F": [1.947, 1.963, 1.989], "O": [1.714], "H₂O": [2.127, 2.198]}, "ωB97M-V_chemical_potential_less_that_with_no_outer_waters_kJ_per_mol": -12.4}], "the_first_cluster's_B3LYP-D4_atoms_Å": "W 0.000 0.000 0.000; F -0.477 -1.931 0.018; F 0.323 1.801 -0.667; F -1.925 0.360 -0.139; O 0.272 0.204 1.680; O -0.139 -0.419 -2.154; O 2.039 -0.423 -0.431; H -0.379 -1.286 -2.581; H 0.205 0.209 -2.854; H 2.183 -1.375 -0.688; H 2.451 0.149 -1.175; O -1.502 -4.229 -1.198; H -0.754 -4.841 -1.005; H -1.345 -3.473 -0.602; O 3.254 -3.402 1.492; H 3.426 -2.458 1.699; H 2.825 -3.375 0.617; O 1.895 -3.055 -1.040; H 2.040 -3.193 -1.989; H 0.933 -2.927 -0.938; O -2.420 -0.657 -4.618; H -1.998 -1.427 -4.183; H -1.724 -0.316 -5.219; O 0.760 -5.760 -0.570; H 1.394 -5.024 -0.667; H 1.036 -6.413 -1.232; O -2.916 1.255 -2.670; H -2.730 0.546 -3.334; H -2.590 0.903 -1.821; O 3.623 -0.623 1.938; H 4.532 -0.354 1.738; H 3.111 -0.389 1.138; O 3.002 1.038 -2.325; H 2.280 1.153 -2.990; H 3.733 0.614 -2.801; O -1.101 3.174 -3.369; H -1.809 2.524 -3.117; H -1.455 3.651 -4.134; O -0.911 -2.681 -3.340; H -0.244 -3.113 -3.896; H -1.136 -3.334 -2.624; O 0.790 1.307 -3.926; H 0.161 2.060 -3.773; H 0.543 0.940 -4.804; O -0.268 0.237 -6.257; H 0.180 -0.496 -6.709; H -0.460 0.882 -6.957"}, {"species": "[WF₃(OH)(H₂O)₂]", "spin": "triplet", "spins_tried": ["triplet", "singlet"], "ωB97M-V_⟨S²⟩": 2.006, "coordination_number": 6, "shape": "octahedral", "opposite_each_other": ["F and F", "F and H₂O", "H₂O and OH"], "bonds_to_the_centre": [{"donor": "F", "B3LYP-D4_lengths_Å": [1.95, 1.951, 1.997], "ωB97M-V_bond_orders": [0.62, 0.62, 0.55]}, {"donor": "OH", "B3LYP-D4_lengths_Å": [1.915], "ωB97M-V_bond_orders": [0.92]}, {"donor": "H₂O", "B3LYP-D4_lengths_Å": [2.19, 2.262], "ωB97M-V_bond_orders": [0.33, 0.27]}], "ωB97M-V_charges_e": {"W": 1.87, "F, on average": -0.61, "H₂O, on average": 0.19, "OH": -0.4}, "ωB97M-V_spin_on_the_centre": 1.82, "most_positive_proton": {"on": "O", "ωB97M-V_charge_e": 0.447, "B3LYP-D4_bond_length_Å": 0.973}, "ωB97M-V_levels_eV": {"highest filled": -7.547, "lowest empty": 0.645}, "ωB97M-V_dipole_D": 14.71, "ωB97M-V_SMD_solvation_energy_kJ_per_mol": -173.8, "B3LYP-D4_zero_point_energy_kJ_per_mol": 179.4, "symmetry_number": 1, "searched": {"relaxations by the learned potential": 352, "constitutions ranked by DFT": 19, "forms that DFT began to relax": 18}, "other_forms": [{"form": "[WF₃(OH)(H₂O)₂]", "spin": "singlet", "shape": "octahedral", "donors": {"F": 3, "H₂O": 2, "OH": 1}, "free_energy_above_it_with_no_outer_waters_kJ_per_mol": {"ωB97M-V": 54.1, "PBE0-D3(BJ)": 70.1, "r²SCAN-D4": 77.7, "LC-ωPBE-D3(BJ)": 72.2}}], "B3LYP-D4_harmonic_wavenumbers_cm⁻¹": "55 108 111 129 134 141 154 171 183 210 212 325 373 432 448 454 511 536 562 631 658 700 829 1573 1594 3718 3721 3735 3785 3806", "B3LYP-D4_atoms_Å": "W 0.000 0.000 0.000; F -0.953 1.746 -0.175; F -1.452 -0.962 -0.878; F 1.045 0.658 1.511; O -1.361 -0.469 1.745; O 1.109 0.482 -1.485; O 1.049 -1.914 0.177; H -0.929 -0.558 2.612; H -1.936 -1.248 1.650; H 1.784 -0.165 -1.756; H 1.595 -2.056 0.971; H 0.525 -2.726 0.061", "its_clusters_with_outer_waters": [{"hydrogen_bonds_given_to_the_outer_waters": 5, "hydrogen_bonds_taken_from_them": 5, "ωB97M-V_charge_on_them_e": 0.22, "B3LYP-D4_bonds_to_the_centre_Å": {"F": [1.947, 2.001, 2.028], "OH": [1.907], "H₂O": [2.16, 2.21]}, "ωB97M-V_chemical_potential_less_that_with_no_outer_waters_kJ_per_mol": -9.3}], "the_first_cluster's_B3LYP-D4_atoms_Å": "W 0.000 0.000 0.000; F -0.481 1.760 -0.886; F -1.706 -0.803 -0.485; F 1.482 0.988 0.911; O -1.032 0.604 1.858; O 1.011 -0.430 -1.559; O 0.337 -1.886 0.997; H -0.521 0.411 2.692; H -1.953 0.219 1.997; H 1.747 -1.096 -1.471; H 0.983 -1.860 1.766; H -0.523 -2.255 1.376; O 3.730 -0.652 1.139; H 3.091 0.066 0.968; H 3.301 -1.133 1.877; O 3.150 -2.094 -1.185; H 3.422 -1.654 -0.345; H 2.675 -2.907 -0.901; O -1.955 -2.797 1.924; H -1.900 -3.182 2.811; H -2.550 -2.017 2.015; O 1.985 -1.711 3.060; H 2.025 -2.471 3.660; H 1.533 -0.984 3.556; O 0.534 0.371 4.037; H 0.910 1.272 3.874; H 0.138 0.395 4.921; O -1.332 3.341 2.352; H -1.877 3.472 3.144; H -1.312 2.368 2.213; O 3.321 4.692 3.436; H 2.631 4.004 3.285; H 3.667 4.502 4.320; O 1.374 2.770 2.990; H 0.484 3.160 2.844; H 1.529 2.243 2.178; O -3.426 -0.432 2.142; H -3.858 -0.232 2.986; H -3.931 0.071 1.443; O -4.542 1.014 0.188; H -5.401 1.418 0.382; H -3.915 1.776 0.069; O 1.412 -4.114 -0.365; H 0.957 -3.399 0.130; H 1.722 -4.730 0.316; O -2.733 3.032 -0.151; H -1.938 2.573 -0.507; H -2.430 3.336 0.728"}], "run_times": ["a search by a learned potential (OrbMol-v2, with a cheap continuum), with single points and forces by B3LYP-D4 in C-PCM water in PySCF, 3 runs (14 to 15 atoms): 172 to 241 s each on 8 vCPUs (AMD EPYC, Intel Xeon).", "relaxation of the likeliest forms by B3LYP-D4 in C-PCM water, in PySCF, 3 runs (11 to 15 atoms): 330 to 550 s each on 8 vCPUs (AMD EPYC).", "a search by a learned potential (OrbMol-v2, with a cheap continuum), with single points by B3LYP-D4 in C-PCM water in PySCF (3 atoms): 18 s on 8 vCPUs (AMD EPYC).", "relaxation of the likeliest forms by B3LYP-D4 in C-PCM water, in PySCF (3 atoms): 17 s on 4 vCPUs (AMD EPYC).", "vibrations by B3LYP-D4 in C-PCM water, in PySCF, 4 runs (2 to 12 atoms): 5 to 384 s each on 4 vCPUs (AMD EPYC).", "def2-TZVPD single points in PySCF, in four functionals in SMD water, and in ωB97M-V also in C-PCM and a vacuum, 12 runs (2 to 15 atoms): 5 to 398 s each on 4 vCPUs (AMD EPYC).", "vibrations by B3LYP-D4 in C-PCM water, in PySCF, 2 runs (11 to 12 atoms): 148 to 160 s each on 16 vCPUs (Intel Xeon).", "a search of outer waters by a learned potential (OrbMol-v2, with a cheap continuum), 2 runs (47 to 48 atoms): 525 to 1,095 s each on 32 vCPUs (AMD EPYC, Intel Xeon).", "relaxation with outer waters by B3LYP-D4 in C-PCM water, in PySCF, 4 runs (47 to 48 atoms): 888 to 1,787 s each on 16 vCPUs (AMD EPYC, Intel Xeon).", "a search of outer waters by a learned potential (OrbMol-v2, with a cheap continuum), with a closed-shell stand-in for the centre, 2 runs (47 to 48 atoms): 1,051 to 1,394 s each on 32 vCPUs (AMD EPYC).", "vibrations with outer waters by B3LYP-D4 in C-PCM water, in PySCF, 4 runs (47 to 48 atoms): 1,617 to 1,918 s each on 32 vCPUs (AMD EPYC).", "def2-TZVPD single points in PySCF, in three functionals in SMD water, 2 runs (47 to 48 atoms): 1,148 to 1,514 s each on 16 vCPUs (AMD EPYC, Intel Xeon).", "relaxation by B3LYP-D4 in C-PCM water, in PySCF (2 atoms): 17 s on 4 vCPUs (AMD EPYC)."]}